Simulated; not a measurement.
{"formula": "LuFe2", "space_group": "Fd-3m", "property": "cell", "units": {"volume": "Å³ per atom", "a": "Å"}, "notes": ["A calculated cell leaves out zero-point and thermal expansion, unless its method names them.", "The starting structure is a calculated one from the Materials Project, with 6 atoms in the primitive cell.", "Each ground state has the lowest of a few collinear magnetic orders, which needn't be the real crystal's.", "A method without structure_from relaxed the crystal itself. Its time sums all of its runs on this crystal, with any search of magnetic orders. A method with structure_from starts from that ground state, whose runs its time leaves out, and so does one with relaxed_again_from, which then relaxes the crystal by its own method. Runs on elements and free atoms, which many crystals share, are mostly left out too. Machines differ, so like runs' times can differ severalfold. K-points are counted before symmetry."], "calculated": {"learned potentials": [{"method": "MACE-MPA-0 (a learned potential that was trained on PBE), at its own relaxed structure and not DFT's", "program": "UPET 0.3.1; MACE 0.3.16; ASE 3.30", "calculation": "a look by learned potentials", "values": {"volume": 15.42}, "vCPU_hours": 0.35, "longest_run": "The learned potentials MACE-MPA-0, PET-MAD, PET-OMat and PET-OMATPES, relaxation in each (24 atoms): 35 s on 4 vCPUs (AMD EPYC)", "time_is_shared_with": ["PET-OMATPES", "PET-OMat"]}, {"method": "PET-OMat (a learned potential that was trained on PBE), at its own relaxed structure and not DFT's", "program": "UPET 0.3.1; MACE 0.3.16; ASE 3.30", "calculation": "a look by learned potentials", "values": {"volume": 15.11}, "vCPU_hours": 0.35, "longest_run": "The learned potentials MACE-MPA-0, PET-MAD, PET-OMat and PET-OMATPES, relaxation in each (24 atoms): 35 s on 4 vCPUs (AMD EPYC)", "time_is_shared_with": ["PET-OMATPES", "MACE-MPA-0"]}, {"method": "PET-OMATPES (a learned potential that was trained on r²SCAN), at its own relaxed structure and not DFT's", "program": "UPET 0.3.1; MACE 0.3.16; ASE 3.30", "calculation": "a look by learned potentials", "values": {"volume": 15.54}, "vCPU_hours": 0.35, "longest_run": "The learned potentials MACE-MPA-0, PET-MAD, PET-OMat and PET-OMATPES, relaxation in each (24 atoms): 35 s on 4 vCPUs (AMD EPYC)", "time_is_shared_with": ["PET-OMat", "MACE-MPA-0"]}], "the local density approximation": [{"method": "LDA", "program": "our DFT code", "values": {"volume": 13.67, "a": 6.897}, "magnetic_order": "ferromagnetic", "vCPU_hours": 0.45, "longest_run": "Our DFT code, LDA single point (12 atoms, 256 k-points, spin-polarised, light settings): 72 s on 4 vCPUs (Intel Xeon)"}], "GGAs": [{"method": "AM05", "program": "VASP 6.6.1", "values": {"volume": 14.29, "a": 7}, "magnetic_order": "ferromagnetic"}, {"method": "BLYP", "program": "our DFT code", "values": {"volume": 15.76, "a": 7.232}, "magnetic_order": "ferromagnetic", "vCPU_hours": 0.53, "longest_run": "Our DFT code, BLYP single point (12 atoms, 256 k-points, spin-polarised, light settings): 57 s on 4 vCPUs (Intel Xeon)"}, {"method": "PBE", "program": "VASP 6.6.1", "values": {"volume": 15.2, "a": 7.146}, "magnetic_order": "ferromagnetic"}, {"method": "PBE", "program": "our DFT code", "values": {"volume": 15.17, "a": 7.141}, "magnetic_order": "ferromagnetic", "vCPU_hours": 0.43, "longest_run": "Our DFT code, PBE single point (12 atoms, 500 k-points, spin-polarised): 47 s on 4 vCPUs (AMD EPYC)"}, {"method": "PBEsol", "program": "our DFT code", "values": {"volume": 14.32, "a": 7.004}, "magnetic_order": "ferromagnetic", "vCPU_hours": 0.34, "longest_run": "Our DFT code, PBEsol single point (12 atoms, 500 k-points, spin-polarised): 26 s on 4 vCPUs (AMD EPYC)"}, {"method": "PBEsol", "program": "VASP 6.6.1", "values": {"volume": 14.31, "a": 7.002}, "magnetic_order": "ferromagnetic"}, {"method": "revPBE", "program": "our DFT code", "values": {"volume": 15.63, "a": 7.212}, "magnetic_order": "ferromagnetic", "vCPU_hours": 0.43, "longest_run": "Our DFT code, revPBE single point (12 atoms, 500 k-points, spin-polarised): 54 s on 4 vCPUs (Intel Xeon)"}, {"method": "RPBE", "program": "our DFT code", "values": {"volume": 15.82, "a": 7.241}, "magnetic_order": "ferromagnetic", "vCPU_hours": 0.42, "longest_run": "Our DFT code, RPBE single point (12 atoms, 216 k-points, spin-polarised, light settings): 35 s on 4 vCPUs (Intel Xeon)"}], "GGAs with dispersion forces": [{"method": "BEEF-vdW", "program": "VASP 6.6.1", "values": {"volume": 15.69, "a": 7.221}, "magnetic_order": "ferromagnetic"}, {"method": "optB86b-vdW", "program": "VASP 6.6.1", "values": {"volume": 14.65, "a": 7.059}, "magnetic_order": "ferromagnetic"}, {"method": "optB88-vdW", "program": "VASP 6.6.1", "values": {"volume": 14.87, "a": 7.092}, "magnetic_order": "ferromagnetic"}, {"method": "PBE+D3", "program": "our DFT code", "values": {"volume": 14.63, "a": 7.055}, "magnetic_order": "ferromagnetic", "vCPU_hours": 0.36, "longest_run": "Our DFT code, PBE+D3 single point (12 atoms, 256 k-points, spin-polarised, light settings): 32 s on 4 vCPUs (Intel Xeon)"}, {"method": "rev-vdW-DF2", "program": "VASP 6.6.1", "values": {"volume": 14.69, "a": 7.064}, "magnetic_order": "ferromagnetic"}, {"method": "revPBE+D3", "program": "our DFT code", "values": {"volume": 14.6, "a": 7.049}, "magnetic_order": "ferromagnetic", "vCPU_hours": 0.35, "longest_run": "Our DFT code, revPBE+D3 single point (12 atoms, 216 k-points, spin-polarised, light settings): 29 s on 4 vCPUs (Intel Xeon)"}, {"method": "rVV10", "program": "VASP 6.6.1", "values": {"volume": 15.22, "a": 7.148}, "magnetic_order": "ferromagnetic"}, {"method": "vdW-DF-cx", "program": "VASP 6.6.1", "values": {"volume": 14.41, "a": 7.019}, "magnetic_order": "ferromagnetic"}, {"method": "vdW-DF2", "program": "VASP 6.6.1", "values": {"volume": 16.15, "a": 7.291}, "magnetic_order": "ferromagnetic"}, {"method": "vdW-DF3-opt2", "program": "VASP 6.6.1", "values": {"volume": 14.61, "a": 7.052}, "magnetic_order": "ferromagnetic"}], "meta-GGAs": [{"method": "LAK", "program": "VASP 6.6.1", "values": {"volume": 17.2, "a": 7.445}, "magnetic_order": "ferrimagnetic"}, {"method": "MS2", "program": "VASP 6.6.1", "notes": ["In our tests on magnetic metals, MS2's runs in VASP on one structure settled in states up to 0.17 eV per atom apart."], "values": {"volume": 14.61, "a": 7.052}, "magnetic_order": "ferromagnetic"}, {"method": "OFR2", "program": "VASP 6.6.1", "values": {"volume": 14.59, "a": 7.049}, "magnetic_order": "ferromagnetic"}, {"method": "r²SCAN", "program": "our DFT code", "values": {"volume": 15.64, "a": 7.214}, "magnetic_order": "ferromagnetic", "vCPU_hours": 0.54, "longest_run": "Our DFT code, r²SCAN relaxation (12 atoms, 192 k-points, spin-polarised, 6 steps): 36 s on 16 vCPUs (AMD EPYC)"}, {"method": "r²SCAN", "program": "VASP 6.6.1", "values": {"volume": 15.81, "a": 7.239}, "magnetic_order": "ferromagnetic"}, {"method": "r²SCAN", "program": "ABINIT 10.8.3", "values": {"volume": 15.7, "a": 7.223}, "magnetic_order": "ferromagnetic"}, {"method": "r²SCAN+D3", "program": "our DFT code", "values": {"volume": 15.37, "a": 7.172}, "magnetic_order": "ferromagnetic", "vCPU_hours": 0.5, "longest_run": "Our DFT code, r²SCAN+D3 single point (12 atoms, 216 k-points, spin-polarised, light settings): 37 s on 4 vCPUs (Intel Xeon)"}, {"method": "r²SCAN+D4", "program": "our DFT code", "values": {"volume": 15.51, "a": 7.193}, "magnetic_order": "ferromagnetic", "vCPU_hours": 0.43, "longest_run": "Our DFT code, r²SCAN+D4 single point (12 atoms, 256 k-points, spin-polarised, light settings): 33 s on 4 vCPUs (Intel Xeon)"}, {"method": "r²SCAN+rVV10", "program": "our DFT code", "values": {"volume": 15.4, "a": 7.177}, "magnetic_order": "ferromagnetic", "vCPU_hours": 0.63, "longest_run": "Our DFT code, r²SCAN+rVV10 single point (12 atoms, 216 k-points, spin-polarised, light settings): 42 s on 4 vCPUs (Intel Xeon)"}], "hybrid functionals": [{"method": "B3LYP", "program": "our DFT code", "values": {"volume": 16.71, "a": 7.374}, "magnetic_order": "ferrimagnetic", "vCPU_hours": 14, "longest_run": "Our DFT code, B3LYP relaxation (12 atoms, 64 k-points, spin-polarised, 7 steps): 28 min on 16 vCPUs (AMD EPYC)"}, {"method": "HSE06", "program": "our DFT code", "values": {"volume": 17.32, "a": 7.463}, "magnetic_order": "ferrimagnetic", "vCPU_hours": 7.8, "longest_run": "Our DFT code, HSE06 relaxation (12 atoms, 64 k-points, spin-polarised, 6 steps): 14 min on 16 vCPUs (AMD EPYC)"}, {"method": "HSE06+D3", "program": "our DFT code", "values": {"volume": 16.3, "a": 7.314}, "magnetic_order": "ferrimagnetic", "vCPU_hours": 8.6, "longest_run": "Our DFT code, HSE06+D3 relaxation (12 atoms, 64 k-points, spin-polarised, 6 steps): 19 min on 16 vCPUs (AMD EPYC)"}, {"method": "HSEsol", "program": "our DFT code", "values": {"volume": 16.37, "a": 7.325}, "magnetic_order": "ferrimagnetic", "vCPU_hours": 8.2, "longest_run": "Our DFT code, HSEsol relaxation (12 atoms, 64 k-points, spin-polarised, 6 steps): 12 min on 16 vCPUs (AMD EPYC)"}, {"method": "PBE0", "program": "our DFT code", "values": {"volume": 17.21, "a": 7.448}, "magnetic_order": "ferrimagnetic", "vCPU_hours": 13, "longest_run": "Our DFT code, PBE0 relaxation (12 atoms, 64 k-points, spin-polarised, 6 steps): 25 min on 16 vCPUs (AMD EPYC)"}, {"method": "r²SCAN0", "program": "our DFT code", "values": {"volume": 17.47, "a": 7.485}, "magnetic_order": "ferrimagnetic", "vCPU_hours": 14, "longest_run": "Our DFT code, r²SCAN0 relaxation (12 atoms, 64 k-points, spin-polarised, 8 steps): 30 min on 16 vCPUs (AMD EPYC)"}, {"method": "r²SCANh", "program": "our DFT code", "values": {"volume": 16.35, "a": 7.321}, "magnetic_order": "ferrimagnetic", "vCPU_hours": 9.3, "longest_run": "Our DFT code, r²SCANh relaxation (12 atoms, 64 k-points, spin-polarised, 5 steps): 13 min on 16 vCPUs (AMD EPYC)"}]}, "without_a_value": [{"methods": ["SCAN in VASP"], "why": "Our set-up doesn't run it."}, {"methods": ["PBE+U in our DFT code"], "why": "Our set-up doesn't run it: PBE+U's Hubbard U and elements' energies were fitted to oxides, and don't hold in an alloy."}, {"methods": ["revTPSS in VASP"], "why": "Our set-up doesn't run it."}, {"methods": ["r²SCAN-L in VASP"], "why": "Our set-up doesn't run it."}]}